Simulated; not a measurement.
{"formula": "LaEuI4", "space_group": "C2/c", "property": "a calculation that gave no result", "of": {"calculation": "the electrons' response", "settings": {"functional": "hse06"}}, "method": {"name": "the electrons' response in HSE06, for the crystal as relaxed in r²SCAN+rVV10", "program": "dft"}, "notes": ["The remaining notes are on the crystal's structure and ground state.", "r²SCAN can make the volume of a compound of divalent Eu 5% too small.", "r²SCAN puts europium's filled 4f states too high, so the real gap may be much wider than r²SCAN's. The ground state leaves out spin–orbit coupling, which may narrow or close its gap.", "r²SCAN+rVV10 can choose the wrong magnetic order, or give one to a crystal that really has none."], "structure": {"cell": {"a": 10.196, "b": 14.754, "c": 7.452, "beta": 125.15}, "sites": [["La", "4e", 0, 0.0003, 0.25], ["Eu", "4e", 0, 0.6348, 0.25], ["I", "8f", 0.1248, 0.1803, 0.0926], ["I", "8f", 0.1912, 0.4377, 0.2597]], "relaxed_in": "r²SCAN+rVV10", "starting_structure": "a measured one from the Crystallography Open Database"}, "ground_state": {"method": "r²SCAN+rVV10", "program": "dft", "energy_above_hull_meV_per_atom": 0, "magnetic_order": "antiferromagnetic"}, "notes_on_the_results": {"notes": ["It was stopped before it finished."]}, "run_times": {"this_calculation": ["HSE06 single point (24 atoms, 12 k-points, spin-polarised): 7.3 min on 16 vCPUs (Intel Xeon).", "HSE06 DFPT permittivity and Born charges with their ground state, unfinished (24 atoms, 12 k-points, spin-polarised): 10 h on 32 vCPUs (Intel Xeon).", "Together these used 322 vCPU-hours."]}}